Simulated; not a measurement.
{"layers_of": "NO", "formula": "NO", "series": "Only the coverage changes.", "face": "NiAl(110)", "about": "Part of a network of reactions for the thermal atomic layer deposition of NiAl on itself. The slab was cut from the crystal at rev-vdW-DF2's lattice (a = 2.881 Å), and is 6.2 Å thick, with its lowest 50% of atoms held and Al and Ni outermost. In rev-vdW-DF2 it had the lowest surface energy of 8 endings of 5 low-index faces that aren't polar, each in its smallest cell, at chemical potentials midway between those of the film's equilibria with its two neighbouring solids. In rev-vdW-DF2's tests of this slab with Cl, CO and an adatom, a finer k-mesh than the energies' moved an energy of adsorption by up to 0.02 eV (1.2%), a wider cell (where the site was the same) by 0.01 eV (1.1%), and more held layers by 0.04 eV (2.9%), where the percentages are of those energies' mean size.", "method": "Plane-wave PAW DFT in our DFT code. rev-vdW-DF2 made the structures and vibrations, from starts that learned potentials proposed, and r²SCAN+rVV10, optB88-vdW and RPBE are single points on those structures. optB88-vdW is close kin to rev-vdW-DF2, so their agreement shows little. RPBE has no dispersion, so it binds large fragments too weakly, to the slab and to each other. A star marks what is adsorbed. Energies are electronic, with no zero-point energy unless they say so. PET-MAD ran with D3 dispersion. The slab is Al32Ni32, with its lowest 32 atoms held, in a cell of 0.94 nm² by 22.5 Å, with a dipole correction. Its k-mesh is 2×2 shifted for structures and 3×3 for energies, which are extrapolated from a Gaussian smearing of 0.2 eV. Each energy had a search for lower electronic states. rev-vdW-DF2's also tested for a magnet, and the other methods have spin only where it found one. Each layer is the lowest that was found with every copy whole and touching the slab, and with no atom of the slab over about 1.8 Å from its site. It has to repeat with the cell, so an order that doesn't fit is missed. Copies may not come within bonding distance, of about 1.25 single bonds, except by metal, Si or B atoms, or as bare P. Nothing here tests a layer against breaking up, or against a compound of the film.", "known_errors": ["Against 9 binding energies of H, O and small molecules on Ru, Rh and Ir, derived from measurements, the mean absolute error was 0.33 eV (29% of the mean size) in rev-vdW-DF2, 0.49 (43%) in r²SCAN+rVV10, 0.33 (29%) in optB88-vdW and 0.29 (25%) in RPBE. In rev-vdW-DF2, all of them were too strong. RPBE's error is mostly that of NH₃ and two alkanes, which it binds too weakly or not at all. In rev-vdW-DF2, 7 differences between them of over 0.2 eV (0.61 on average) were 25% off, and 100% had the right sign. So rev-vdW-DF2 missed our pass mark (0.2 eV and 25%, with differences under 50% off and 85% right in sign). Trends between faces are barely tested. No measured case had a halogen, a precursor or a large ligand, or was on Mo or a compound.", "Against the 7 densest layers seen in vacuum on Ru and Rh, the mean absolute error was 0.10 of a layer (17% of the mean size) in rev-vdW-DF2, 0.14 (23%) in r²SCAN+rVV10, 0.10 (17%) in optB88-vdW and 0.08 (14%) in RPBE. Ours end where one more molecule binds by under 30 kT, partly at assumed temperatures, and Cl's and Br's were 56% and 31% too dense in rev-vdW-DF2, though slow sticking may limit the measured ones. Against 2 measured falls of binding with coverage on Ru, the mean absolute error was 0.18 eV (41% of the mean size) in rev-vdW-DF2, 0.15 (34%) in r²SCAN+rVV10, 0.18 (40%) in optB88-vdW and 0.07 (16%) in RPBE. So rev-vdW-DF2 met our pass mark (20% in the layers, and 0.2 eV and 50% in the falls). No measured case was of a large ligand, or on Mo or a compound.", "For 42 random fragments and faces, a search twice as long from another seed differed by 0.010 eV a copy on average over 216 counts (4% of their mean change with coverage), and 0.24 at worst, where no atom of the slab had moved by over 0.8 Å. Where one had, it was 0.037 eV a copy on average over 69 counts (11% of their mean change with coverage), and 0.23 at worst.", "In 54 random cases with no spin in the narrower cells, VASP's r²SCAN+rVV10 gave the changes in a copy's mean energy with coverage within 0.011 eV of this program's on average (2.4% of their mean size), and 0.05 eV at worst."], "search": "At each count the learned potential PET-MAD began 64 to 96 relaxations, of ordered and random arrangements and of changes to the lowest. Another learned potential also ranked the lowest, with short anneals. DFT relaxed up to 4 of each count, and a lower one may exist.", "reaction": "NO(g) → NO*", "how_to_read": "A further copy's energy is the mean for those added since the row before. Structures have z from the clean slab's highest atom. Only the last listed copy vibrates, with everything else still, and it needn't be a typical one.", "clean_face_in_rev-vdW-DF2": {"sides_Å": [[9.98, 0.0], [-3.33, 9.41]], "repeats_of_its_smallest_cell": 8, "work_function_eV": 4.89, "highest_atoms_Å": "Al 5.82 4.70 -2.10; Al 0.83 4.70 -2.10; Al 4.16 2.35 -2.10; Al 7.48 0.00 -2.10; Al 9.15 2.35 -2.10; Al 2.49 0.00 -2.10; Al 2.49 7.06 -2.10; Al 7.48 7.06 -2.10; Ni 4.99 7.06 -2.13; Ni 0.00 7.06 -2.13; Ni 3.33 4.70 -2.13; Ni 6.65 2.35 -2.13; Ni 8.32 4.70 -2.13; Ni 1.66 2.35 -2.13; Ni 4.99 0.00 -2.13; Ni 9.98 0.00 -2.13; Al 4.16 5.88 0.00; Al -0.83 5.88 0.00; Al 2.49 3.53 0.00; Al 5.82 1.18 0.00; Al 7.48 3.53 0.00; Al 0.83 1.18 0.00; Al 0.83 8.23 0.00; Al 5.82 8.23 0.00; Ni 6.65 5.88 -0.18; Ni 1.66 5.88 -0.18; Ni 4.99 3.53 -0.18; Ni 8.32 1.18 -0.18; Ni 0.00 3.53 -0.18; Ni 3.33 1.18 -0.18; Ni 3.33 8.23 -0.18; Ni -1.66 8.23 -0.18"}, "layers": [{"copies": 1, "per_nm²": 1.1, "each_further_copy_eV": {"rev-vdW-DF2": -2.03, "r²SCAN+rVV10": -2.14, "optB88-vdW": -2.07, "RPBE": -1.06, "range": "1.08 eV, 59% of their mean size (0.11 eV without RPBE)", "signs": "agree"}, "in_rev-vdW-DF2": {"copies_by_their_bonds": {"N to 3 Al and 2 Ni; O to 1 Al": 1}, "bonds_to_the_slab_Å": {"N–Al": "1.94 to 2.44", "N–Ni": "1.90", "O–Al": "1.86"}, "mean_bader_charge_e": -1.86, "work_function_eV": 5.0, "largest_move_of_a_slab_atom_Å": 0.37, "the_last_copy's_wavenumbers_cm-1": "102 245 326 468 541 814", "structure_Å": "N 0.66 4.83 0.44; O 1.48 4.25 1.46"}}, {"copies": 2, "per_nm²": 2.1, "each_further_copy_eV": {"rev-vdW-DF2": -1.85, "r²SCAN+rVV10": -1.95, "optB88-vdW": -1.87, "RPBE": -0.94, "range": "1.01 eV, 61% of their mean size (0.10 eV without RPBE)", "signs": "agree"}, "mean_of_all_copies_eV": {"rev-vdW-DF2": -1.94, "r²SCAN+rVV10": -2.05, "optB88-vdW": -1.97, "RPBE": -1.0}, "in_rev-vdW-DF2": {"copies_by_their_bonds": {"N to 2 Al and 2 Ni; O to 1 Al": 1, "N to 3 Al and 2 Ni; O to 1 Al": 1}, "bonds_to_the_slab_Å": {"N–Al": "1.94 to 2.49", "N–Ni": "1.90", "O–Al": "1.84 to 1.85"}, "to_the_nearest_other_copy_Å": "3.29", "mean_bader_charge_e": -1.84, "work_function_eV": 5.22, "largest_move_of_a_slab_atom_Å": 0.35, "the_last_copy_is_bonded": "N to 3 Al and 2 Ni; O to 1 Al", "the_last_copy's_wavenumbers_cm-1": "109 252 337 499 543 810", "structure_Å": "N 0.75 4.76 0.60; O 1.56 4.19 1.63; N 7.30 7.19 0.47; O 8.14 6.59 1.48"}}, {"copies": 4, "per_nm²": 4.3, "each_further_copy_eV": {"rev-vdW-DF2": -1.7, "r²SCAN+rVV10": -1.87, "optB88-vdW": -1.7, "RPBE": -0.74, "range": "1.13 eV, 75% of their mean size (0.17 eV without RPBE)", "signs": "agree"}, "mean_of_all_copies_eV": {"rev-vdW-DF2": -1.82, "r²SCAN+rVV10": -1.96, "optB88-vdW": -1.83, "RPBE": -0.87}, "in_rev-vdW-DF2": {"copies_by_their_bonds": {"N to 2 Al and 2 Ni; O to 1 Al": 4}, "bonds_to_the_slab_Å": {"N–Al": "1.94 to 2.23", "N–Ni": "1.87", "O–Al": "1.81"}, "to_the_nearest_other_copy_Å": "3.18", "mean_bader_charge_e": -1.77, "work_function_eV": 5.82, "largest_move_of_a_slab_atom_Å": 0.28, "the_last_copy's_wavenumbers_cm-1": "158 295 358 505 585 846", "structure_Å": "N 0.72 4.78 0.63; O 1.57 4.18 1.61; N 7.37 7.14 0.64; O 8.23 6.53 1.61; N 4.04 9.49 0.63; O 4.90 8.88 1.61; N 4.04 2.43 0.64; O 4.90 1.83 1.61"}}, {"copies": 5, "per_nm²": 5.3, "each_further_copy_eV": {"rev-vdW-DF2": -1.45, "r²SCAN+rVV10": -1.47, "optB88-vdW": -1.43, "RPBE": -0.74, "range": "0.73 eV, 57% of their mean size (0.04 eV without RPBE)", "signs": "agree"}, "mean_of_all_copies_eV": {"rev-vdW-DF2": -1.75, "r²SCAN+rVV10": -1.86, "optB88-vdW": -1.75, "RPBE": -0.84}, "in_rev-vdW-DF2": {"copies_by_their_bonds": {"N to 2 Al and 2 Ni; O to 1 Al": 4, "N to 1 Al and 2 Ni": 1}, "bonds_to_the_slab_Å": {"N–Al": "1.91 to 2.26", "N–Ni": "1.87 to 1.95", "O–Al": "1.81"}, "to_the_nearest_other_copy_Å": "3.02 to 3.15", "mean_bader_charge_e": -1.57, "work_function_eV": 6.06, "largest_move_of_a_slab_atom_Å": 0.36, "the_last_copy_is_bonded": "N to 2 Al and 2 Ni; O to 1 Al", "the_last_copy's_wavenumbers_cm-1": "204 304 347 510 589 850", "structure_Å": "N 4.05 2.41 0.66; O 4.88 1.72 1.60; N 4.05 9.46 0.67; O 4.88 8.82 1.65; N 0.75 4.78 0.67; O 1.62 4.22 1.65; N 6.31 4.36 1.18; O 6.11 4.51 2.38; N -2.59 7.14 0.66; O -1.66 6.59 1.60"}}, {"copies": 8, "per_nm²": 8.5, "mean_of_all_copies_eV": {"rev-vdW-DF2": -1.7, "r²SCAN+rVV10": -1.78, "optB88-vdW": -1.72, "RPBE": -0.82}, "in_rev-vdW-DF2": {"copies_by_their_bonds": {"N to 2 Al and 2 Ni; O to 1 Al": 6, "N to 1 Al and 2 Ni": 1, "N to 1 Al and 2 Ni; O to 1 Al": 1}, "bonds_to_the_slab_Å": {"N–Al": "1.86 to 2.42", "N–Ni": "1.87 to 1.97", "O–Al": "1.80 to 1.88"}, "to_the_nearest_other_copy_Å": "2.83 to 3.07", "mean_bader_charge_e": -1.53, "work_function_eV": 6.2, "largest_move_of_a_slab_atom_Å": 1.53, "the_last_copy_is_bonded": "N to 1 Al and 2 Ni; O to 1 Al", "the_last_copy's_wavenumbers_cm-1": "186 215 402 448 489 991", "structure_Å": "N 2.31 7.10 0.57; O 3.13 6.34 1.44; N -0.93 2.51 0.57; O 0.06 1.99 1.44; N 0.92 4.64 0.99; O 0.42 5.00 2.25; N 4.68 9.04 1.19; O 4.44 9.21 2.37; N 5.82 4.78 0.72; O 6.55 4.18 1.82; N -0.90 9.38 0.72; O -0.10 8.89 1.82; N -2.74 7.23 1.00; O -2.28 6.90 2.27; N 4.30 2.25 1.24; O 5.32 1.53 1.71"}}, {"copies": 10, "per_nm²": 10.7, "mean_of_all_copies_eV": {"rev-vdW-DF2": -1.53, "r²SCAN+rVV10": -1.53, "optB88-vdW": -1.53, "RPBE": -0.75}, "in_rev-vdW-DF2": {"copies_by_their_bonds": {"N to 2 Al and 1 Ni": 3, "N to 2 Al and 2 Ni; O to 1 Al": 2, "N to 1 Al and 2 Ni": 2, "N to 1 Al and 1 Ni": 1, "N to 1 Ni": 1, "N to 2 Al and 1 Ni; O to 1 Ni": 1}, "bonds_to_the_slab_Å": {"N–Al": "1.90 to 2.29", "N–Ni": "1.76 to 1.99", "O–Al": "1.80 to 1.84", "O–Ni": "1.97"}, "to_the_nearest_other_copy_Å": "2.39 to 2.94", "mean_bader_charge_e": -1.04, "work_function_eV": 6.36, "largest_move_of_a_slab_atom_Å": 0.92, "the_last_copy_is_bonded": "N to 2 Al and 1 Ni; O to 1 Ni", "the_last_copy's_wavenumbers_cm-1": "226 276 352 414 591 1008", "structure_Å": "N 0.26 6.16 1.41; O 0.42 6.21 2.59; N 9.32 0.46 1.27; O 9.12 0.44 2.49; N 2.81 5.31 1.35; O 2.69 5.38 2.58; N 6.89 1.78 1.29; O 6.87 1.26 2.44; N 5.71 4.85 0.79; O 6.32 4.57 2.07; N -3.01 7.48 1.17; O -2.86 7.44 2.37; N 3.91 2.57 1.24; O 4.02 2.48 2.42; N -0.90 9.49 0.70; O -0.02 8.95 1.70; N 3.24 8.26 1.84; O 3.04 7.80 2.88; N 0.90 2.86 1.07; O -0.08 3.42 1.79"}}, {"copies": 12, "per_nm²": 12.8, "mean_of_all_copies_eV": {"rev-vdW-DF2": -1.54, "r²SCAN+rVV10": -1.5, "optB88-vdW": -1.52, "RPBE": -0.77}, "in_rev-vdW-DF2": {"copies_by_their_bonds": {"N to 2 Al and 1 Ni": 8, "N to 2 Al and 2 Ni": 2, "N to 2 Ni": 2}, "bonds_to_the_slab_Å": {"N–Al": "2.02 to 2.14", "N–Ni": "1.86 to 1.99"}, "to_the_nearest_other_copy_Å": "2.53 to 2.89", "mean_bader_charge_e": -0.87, "work_function_eV": 6.83, "largest_move_of_a_slab_atom_Å": 0.23, "the_last_copy_is_bonded": "N to 2 Al and 2 Ni", "the_last_copy's_wavenumbers_cm-1": "168 227 289 319 532 1283", "structure_Å": "N 7.19 2.03 1.27; O 7.34 1.98 2.49; N 2.50 0.00 1.03; O 2.49 0.00 2.28; N 0.54 6.73 1.27; O 0.68 6.68 2.49; N 2.84 5.10 1.27; O 2.75 5.23 2.48; N 4.45 7.38 1.27; O 4.30 7.42 2.48; N -1.18 4.31 1.27; O -1.08 4.18 2.49; N 1.13 2.67 1.27; O 0.98 2.72 2.48; N 4.15 2.36 1.30; O 4.15 2.36 2.49; N 2.15 9.01 1.27; O 2.24 8.89 2.49; N 9.50 0.40 1.27; O 9.40 0.52 2.49; N 7.48 7.06 1.30; O 7.48 7.06 2.49; N 5.82 4.70 1.03; O 5.82 4.70 2.28"}}, {"copies": 13, "per_nm²": 13.8, "each_further_copy_eV": {"rev-vdW-DF2": -0.37, "r²SCAN+rVV10": -0.42, "optB88-vdW": -0.3, "RPBE": 0.79, "range": "1.21 eV, 257% of their mean size (0.12 eV without RPBE)", "signs": "differ, but only by RPBE's"}, "mean_of_all_copies_eV": {"rev-vdW-DF2": -1.45, "r²SCAN+rVV10": -1.42, "optB88-vdW": -1.42, "RPBE": -0.65}, "in_rev-vdW-DF2": {"copies_by_their_bonds": {"N to 2 Al and 1 Ni": 8, "N to 1 Al and 2 Ni": 2, "N to 2 Al and 2 Ni": 2, "N to 1 Ni": 1}, "bonds_to_the_slab_Å": {"N–Al": "1.95 to 2.48", "N–Ni": "1.74 to 2.13"}, "to_the_nearest_other_copy_Å": "2.41 to 2.57", "mean_bader_charge_e": -0.78, "work_function_eV": 6.64, "largest_move_of_a_slab_atom_Å": 0.25, "the_last_copy_is_bonded": "N to 2 Al and 1 Ni", "the_last_copy's_wavenumbers_cm-1": "148 200 330 383 487 1425", "structure_Å": "N 1.38 4.22 1.25; O 1.30 4.26 2.46; N 2.81 6.99 1.14; O 2.78 7.02 2.36; N 5.52 6.69 1.23; O 5.59 6.60 2.45; N 2.05 1.72 1.30; O 2.16 1.70 2.52; N 7.80 5.08 1.23; O 7.68 5.11 2.45; N 4.27 0.15 1.30; O 4.21 0.25 2.52; N 0.28 6.69 1.32; O 0.42 6.60 2.53; N 6.84 0.36 1.25; O 6.91 0.29 2.46; N 8.98 2.63 1.14; O 9.01 2.61 2.36; N -1.62 8.29 1.52; O -1.49 8.47 2.65; N 9.54 0.14 1.32; O 9.41 0.24 2.53; N 6.21 2.89 1.29; O 6.16 2.98 2.50; N 3.98 4.46 1.29; O 4.08 4.45 2.50"}}, {"copies": 14, "per_nm²": 14.9, "each_further_copy_eV": {"rev-vdW-DF2": -0.23, "r²SCAN+rVV10": -0.27, "optB88-vdW": -0.2, "RPBE": 0.67, "range": "0.94 eV, 274% of their mean size (0.07 eV without RPBE)", "signs": "differ, but only by RPBE's"}, "mean_of_all_copies_eV": {"rev-vdW-DF2": -1.36, "r²SCAN+rVV10": -1.33, "optB88-vdW": -1.34, "RPBE": -0.56}, "in_rev-vdW-DF2": {"copies_by_their_bonds": {"N to 2 Al and 1 Ni": 6, "N to 1 Al and 1 Ni": 4, "N to 1 Al and 2 Ni": 2, "N to 1 Ni": 2}, "bonds_to_the_slab_Å": {"N–Al": "1.87 to 2.47", "N–Ni": "1.74 to 2.12"}, "to_the_nearest_other_copy_Å": "2.51 to 2.63", "mean_bader_charge_e": -0.65, "work_function_eV": 6.35, "largest_move_of_a_slab_atom_Å": 0.36, "the_last_copy_is_bonded": "N to 1 Ni", "the_last_copy's_wavenumbers_cm-1": "92 145 334 375 405 1777", "structure_Å": "N -2.90 8.66 1.42; O -2.82 8.66 2.63; N 6.19 2.81 1.29; O 6.08 2.85 2.51; N -1.24 3.96 1.42; O -1.16 3.95 2.63; N 4.53 7.51 1.29; O 4.42 7.56 2.51; N 1.56 4.38 1.32; O 1.50 4.46 2.52; N 1.59 7.04 1.36; O 1.71 6.99 2.54; N 6.65 5.79 1.51; O 6.59 5.73 2.66; N -0.11 9.08 1.32; O -0.16 9.17 2.52; N 3.25 2.33 1.36; O 3.38 2.29 2.54; N 4.18 4.77 1.36; O 4.20 4.69 2.55; N -0.97 6.70 1.49; O -0.97 6.80 2.68; N 2.52 9.47 1.36; O 2.54 9.40 2.55; N 0.69 2.00 1.49; O 0.69 2.09 2.68; N 8.32 1.08 1.51; O 8.26 1.03 2.66"}}, {"copies": 16, "per_nm²": 17.0, "each_further_copy_eV": {"rev-vdW-DF2": -0.03, "r²SCAN+rVV10": -0.09, "optB88-vdW": 0.07, "RPBE": 1.46, "range": "1.55 eV, 376% of their mean size (0.16 eV without RPBE)", "signs": "differ"}, "mean_of_all_copies_eV": {"rev-vdW-DF2": -1.19, "r²SCAN+rVV10": -1.18, "optB88-vdW": -1.16, "RPBE": -0.31}, "in_rev-vdW-DF2": {"copies_by_their_bonds": {"N to 1 Al and 1 Ni": 8, "N to 2 Al and 1 Ni": 4, "N to 1 Al and 2 Ni": 4}, "bonds_to_the_slab_Å": {"N–Al": "1.93 to 2.10", "N–Ni": "1.93 to 2.03"}, "to_the_nearest_other_copy_Å": "2.39 to 2.41", "mean_bader_charge_e": -0.65, "work_function_eV": 6.49, "largest_move_of_a_slab_atom_Å": 0.24, "the_last_copy_is_bonded": "N to 1 Al and 1 Ni", "the_last_copy's_wavenumbers_cm-1": "212 245 333 449 551 1569", "structure_Å": "N 3.82 4.63 1.27; O 3.87 4.66 2.47; N 0.71 9.45 1.41; O 0.65 9.47 2.60; N 6.41 4.58 1.22; O 6.35 4.67 2.42; N 1.42 4.58 1.22; O 1.36 4.67 2.42; N 5.70 9.45 1.41; O 5.64 9.47 2.60; N -1.88 9.47 1.42; O -1.81 9.37 2.60; N -1.17 4.63 1.27; O -1.12 4.66 2.47; N 1.91 7.18 1.22; O 1.96 7.09 2.42; N 0.22 2.29 1.42; O 0.14 2.39 2.60; N -0.49 7.13 1.27; O -0.54 7.10 2.47; N 4.50 7.13 1.27; O 4.45 7.10 2.47; N 6.90 7.18 1.22; O 6.95 7.09 2.42; N 5.21 2.29 1.42; O 5.13 2.39 2.60; N 2.61 2.31 1.41; O 2.68 2.29 2.60; N 7.60 2.31 1.41; O 7.66 2.28 2.60; N 3.11 9.47 1.42; O 3.18 9.37 2.60"}}], "denser_layers": "With 17 copies PET-MAD's relaxations left no such layer: two copies came within bonding distance (21 starts); a copy rose out of contact with the slab (10 starts); one of the slab's atoms left its site (1 start). DFT didn't try that count. So the last row is where the search ended, and a real layer may saturate before or after it.", "unevenness": "In rev-vdW-DF2 these counts lie above patches of a thinner and a denser layer: 10 (0.72 eV a cell). Either the copies gather into islands, or the denser layer rebuilds the face, or the cell or the search missed a lower arrangement.", "lower_structures": ["In rev-vdW-DF2, with 12 in the cell, a start in which one of the slab's atoms left its site ended 1.13 eV a cell lower, so that layer is at best metastable."], "whether_the_methods_agree_on_further_copies": {"margin_eV": 0.05, "on_each_member's_sign": {"agree": 4, "disagree": 3}, "on_each_pair's_order": {"agree": 19, "disagree": 1, "too_close_to_tell": 1}}, "doubts": ["Some of these results are doubtful; see the notes after them."], "notes_on_the_results": {"doubts": ["With 8, 10 in the cell, atoms of the slab move by up to 1.5 Å, which the listed structures don't show. So those energies include a lifting of atoms or a rebuilding of the face, which wasn't searched for itself. They can lie several eV a cell above the lowest, so no further copy's energy is listed between such a row and the next."]}, "run_times": ["a search for a fragment's layers with the learned potential PET-MAD (100 atoms): 3,517 s on 16 vCPUs (AMD EPYC).", "anneals by molecular dynamics, and relaxations with a learned potential, and not DFT, 10 runs (66 to 96 atoms): 85 to 167 s each on one shared H100.", "relaxations with a learned potential, and not DFT, 10 runs (66 to 96 atoms): 1 to 3 s each on one shared H100.", "rev-vdW-DF2 relaxation of a slab in our DFT code, 40 runs (64 to 96 atoms): 23 to 204 s each on 16 vCPUs (AMD EPYC, Intel Xeon).", "rev-vdW-DF2 single point on a slab in our DFT code, with a search for lower electronic states, 12 runs (64 to 96 atoms): 11 to 257 s each on 16 vCPUs (AMD EPYC).", "r²SCAN+rVV10 single point on a slab in our DFT code, with a search for lower electronic states, 11 runs (64 to 96 atoms): 71 to 145 s each on 16 vCPUs (AMD EPYC, Intel Xeon).", "optB88-vdW single point on a slab in our DFT code, with a search for lower electronic states, 11 runs (64 to 96 atoms): 18 to 46 s each on 16 vCPUs (AMD EPYC).", "RPBE single point on a slab in our DFT code, with a search for lower electronic states, 11 runs (64 to 96 atoms): 17 to 35 s each on 16 vCPUs (AMD EPYC).", "rev-vdW-DF2 force constants of an adsorbate by finite differences in our DFT code, 10 runs (66 to 96 atoms): 104 to 189 s each on 16 vCPUs (AMD EPYC)."]}